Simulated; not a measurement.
{"formula": "TbFe2Al10", "space_group": "Cmcm", "property": "Bader charges", "method": {"name": "r²SCAN, with Bader's analysis of the density", "program": "our DFT code", "known_error": "In our tests on ten compounds of lanthanides with 4f in the core, our DFT code's charge on the lanthanide was 0.03 to 0.08 e higher than VASP's, and no other element's differed by more."}, "notes": ["Sites are numbered by element in the order of the structure's list, and are given only where an element's atoms differ by 0.05 e or more.", "A Bader charge is not an oxidation state: in a salt it's usually smaller, and in an alloy it also counts how the atoms share the space.", "Our own script averages the atoms' charges, and gives any maximum of the density on a bond between two like atoms of a non-metal or metalloid to those atoms.", "Electrons between the atoms, as in an electride, count as an atom's unless the density has a maximum there.", "The remaining notes are on the crystal's structure and ground state.", "Tb is calculated as trivalent, with its 4f electrons held in the core, so their moment and levels are left out. Its PAW file is pslibrary's, regenerated with an added f projector that was set by agreement with VASP."], "caution": "The crystal's structure or ground state is in some doubt; see the notes after the results.", "structure": {"cell": {"a": 8.882, "b": 10.088, "c": 8.915}, "sites": [["Tb", "4c", 0, 0.1247, 0.25], ["Fe", "8d", 0.25, 0.25, 0], ["Al", "8e", 0.2275, 0, 0], ["Al", "8f", 0, 0.1598, 0.5973], ["Al", "8f", 0, 0.3756, 0.0509], ["Al", "8g", 0.1505, 0.6287, 0.25], ["Al", "8g", 0.2282, 0.3603, 0.25]], "relaxed_in": "r²SCAN", "starting_structure": "a calculated one from the Materials Project"}, "values": {"mean_charges_e": {"Tb": 1.4, "Fe": -3.64, "Al": 0.59}, "charges_of_unlike_sites_e": {"Al1": 0.85, "Al2": 0.52, "Al3": 0.52, "Al4": 0.41, "Al5": 0.65}, "mean_basin_volumes_Å3": {"Tb": 17.0, "Fe": 26.9, "Al": 12.9}}, "ground_state": {"method": "r²SCAN", "program": "our DFT code", "energy_above_hull_meV_per_atom": 0, "magnetic_order_without_4f_moments": "antiferromagnetic"}, "notes_on_the_results": {"notes": ["The remaining notes are on the crystal's structure and ground state.", "Only some starts reach its moments, and DFT often gives such a metal moments that the real one lacks, so this one's may not be real."]}, "run_times": {"this_property": ["Our DFT code, r²SCAN single point with Bader charges (52 atoms, 120 k-points, spin-polarised): 9.4 min on 16 vCPUs (AMD EPYC)."]}}